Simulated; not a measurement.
{"formula": "Na3Sc2(BO3)3", "space_group": "R-3c", "property": "electronic permittivity and Born charges", "method": {"name": "HSE06 perturbation theory, with the ions held, on the structure from r²SCAN", "program": "dft", "known_error": "In our tests of HSE06 on 19 crystals without moments, the electronic permittivity was typically 2% from the measured one, and at worst 35% too low."}, "notes": ["The indices and the reflectance, at normal incidence, hold well below the gap and above the vibrations, and the polarisability is by Clausius and Mossotti's relation. A single permittivity is a mean over directions, and the single index and the reflectance follow from the mean electronic permittivity. The principal indices are listed lowest first, and the birefringence is their spread.", "Tensors have x along a and y in the plane of a and b, and a Born tensor is that of the atom at its site's listed position, with a row for each direction of the field. An element's sites are numbered in the structure's order.", "The remaining notes are on the crystal's structure and ground state.", "The gap in r²SCAN is typically 20 to 30% too narrow, by our tests."], "caution": "Some of these results are doubtful; see the notes after them.", "structure": {"cell": {"a": 8.579, "c": 20.017}, "sites": [["Na", "18e", 0.3326, 0, 0.25], ["Sc", "12c", 0, 0, 0.1726], ["B", "18e", 0.6597, 0, 0.25], ["O", "18e", 0.8207, 0, 0.25], ["O", "36f", 0.0303, 0.2204, 0.1251]], "relaxed_in": "r²SCAN", "starting_structure": "a measured one from the Crystallography Open Database"}, "values": {"electronic_permittivity": 2.65, "refractive_index": 1.63, "principal_refractive_indices": [1.603, 1.639, 1.639], "birefringence": 0.037, "reflectance_below_the_gap": 0.057, "electronic_polarisability_Å3_per_formula_unit": 18.0, "electronic_permittivity_tensor": [[2.69, 0, 0], [0, 2.69, 0], [0, 0, 2.57]], "born_charges_e": [{"site": "Na", "mean": 1.06, "tensor": [[1.13, 0, 0], [0, 1.02, -0.13], [0, -0.11, 1.04]]}, {"site": "Sc", "mean": 3.81, "tensor": [[3.86, -0.13, 0], [0.13, 3.86, 0], [0, 0, 3.71]]}, {"site": "B", "mean": 2.38, "tensor": [[3.2, 0, 0], [0, 2.08, -1.59], [0, -1.38, 1.86]]}, {"site": "O1", "mean": -2.03, "tensor": [[-3.1, 0, 0], [0, -1.23, 0.15], [0, 0.15, -1.75]]}, {"site": "O2", "mean": -1.98, "tensor": [[-1.77, 0.71, -0.56], [0.68, -2.36, 1.14], [-0.54, 1.06, -1.81]]}]}, "ground_state": {"method": "r²SCAN", "program": "dft", "energy_above_hull_meV_per_atom": 4, "magnetic_order": "none"}, "notes_on_the_results": {"notes": ["The structure's stability wasn't tested in HSE06. In r²SCAN a vibration at Γ is imaginary, at 45i cm⁻¹."]}, "run_times": {"this_property": ["HSE06 single point (34 atoms, 9 k-points): 15 s on 16 vCPUs (AMD EPYC).", "HSE06 DFPT permittivity and Born charges with their ground state (34 atoms, 9 k-points, further k-points of its own for the field's response): 74 s on 16 vCPUs (AMD EPYC).", "Together these used 24 vCPU-minutes."]}}